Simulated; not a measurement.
{"formula": "Ca2Pd6BiSb", "space_group": "C2/m", "property": "plasma frequency and Fermi velocity", "method": {"name": "r²SCAN", "program": "The DFT code and BoltzTraP2 26.3.1", "known_error": "In our tests on 28 metals, its plasma frequencies missed the measured ones by 13% in the median and were mostly too high, most of all in the magnets Fe and FeSn, at 1.7 and 2.6 times the measured."}, "notes": ["BoltzTraP2 interpolated the bands from 2114 irreducible k-points. The sums over the Fermi surface are at 300 K, without spin–orbit coupling. The plasma frequency is Drude's, unscreened. All electrons are taken to have one mean free path λ, which isn't calculated. Correlations that make electrons heavier are left out."], "structure": {"cell": {"a": 12.007, "b": 5.533, "c": 7.934, "beta": 130.17}, "sites": [["Ca", "4i", 0.4954, 0, 0.2464], ["Pd", "4i", 0.1919, 0, 0.4442], ["Pd", "8j", 0.2439, 0.2487, 0.8051], ["Bi", "2a", 0, 0, 0], ["Sb", "2c", 0, 0, 0.5]], "relaxed_in": "r²SCAN", "starting_structure": "a calculated one from the Alexandria database"}, "values": {"plasma_frequency_eV": 3.57, "rms_fermi_velocity_1e5_m_per_s": 6.0, "resistivity_times_mean_free_path_1e-16_ohm_m2": 25.6, "lowest_plasma_frequency_eV": 2.38, "highest_plasma_frequency_eV": 4.14, "resistivity_times_mean_free_path_along_best_axis_1e-16_ohm_m2": 20.8, "resistivity_times_mean_free_path_along_worst_axis_1e-16_ohm_m2": 44.8}, "ground_state": {"method": "r²SCAN", "program": "dft", "energy_above_hull_meV_per_atom": 88, "magnetic_order": "none"}, "notes_on_the_results": {"notes": ["The plasma frequency is 4.14 eV at 2° from the normal to the bc plane, 3.92 along b and 2.38 at 2° from c, with a root mean square of 3.57. On their own k-mesh, these sums have 0.27 states per eV and atom at the Fermi level.", "The resistivity times λ is 20.8 × 10⁻¹⁶ Ω m² along b, 21.4 at 2° from the normal to the bc plane and 44.8 at 2° from c, with a harmonic mean of 25.6."]}, "run_times": {"this_property": ["r²SCAN single point with band energies, 8 runs (10 atoms, 245 k-points): from 13 s (bands at 280 k-points) to 54 s (bands at 1,057 k-points) on 16 vCPUs, summing to 4.1 min.", "BoltzTraP2, band interpolation and Boltzmann transport, 4 runs (10 atoms, 6 bands): from 6 s (106 irreducible k-points) to 23 s (2,114 irreducible k-points) on 4 vCPUs (Intel Xeon), summing to 44 s.", "Together these used 68 vCPU-minutes."]}}